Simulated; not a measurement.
{"formula": "Ba5(BO3)3(CN)", "space_group": "C222_1", "property": "Raman spectrum", "method": {"name": "harmonic modes at Γ, from force constants, Born charges and Raman tensors by perturbation theory in r²SCAN, with Placzek's formula for a powder's areas at 532 nm and 300 K, off resonance", "program": "The DFT code, with our own scripts for the modes, their symmetries and their areas", "known_error": "In our tests on 40 insulators, half of 110 measured Raman lines were met within 1.4%, and nine in ten within 7%; the line of largest area was the one that is measured strongest in 8 of 10 crystals (whose spectra we took from memory), and no efficiency was set against a measured one."}, "notes": ["Strongest means of largest area. Widths aren't calculated, and a narrow line may stand taller.", "Only a few kinds of bond are examined in naming a mode's motion, so it may also stretch others.", "Polar modes are given at their transverse frequencies, with only the Raman area that is scattered within about 15 cm⁻¹ of those. Their longitudinal and oblique waves scatter at other frequencies, and are left out of the lines, the total and the shares.", "The remaining notes are on the crystal's structure and ground state.", "The gap in r²SCAN is typically 20 to 30% too narrow, by our tests."], "values": {"lines_allowed_by_symmetry": 111, "strongest_line_cm-1": 2120, "strongest_line_percent_of_area": 15, "strongest_line_efficiency_1e-9_per_cm_per_sr": 36, "total_efficiency_1e-9_per_cm_per_sr": 240, "lines": [{"frequency_cm-1": 53, "symmetry": "B3", "area_percent_of_strongest": 5, "kinetic_energy_and_motion": "Ba 85%"}, {"frequency_cm-1": 56, "symmetry": "B2", "area_percent_of_strongest": 3, "kinetic_energy_and_motion": "Ba 93%"}, {"frequency_cm-1": 56, "symmetry": "B1", "area_percent_of_strongest": 2, "kinetic_energy_and_motion": "Ba 84%"}, {"frequency_cm-1": 63, "symmetry": "B1", "area_percent_of_strongest": 14, "kinetic_energy_and_motion": "Ba 84%"}, {"frequency_cm-1": 65, "symmetry": "B1", "area_percent_of_strongest": 1, "kinetic_energy_and_motion": "Ba 85%"}, {"frequency_cm-1": 67, "symmetry": "B3", "area_percent_of_strongest": 24, "kinetic_energy_and_motion": "Ba 83%"}, {"frequency_cm-1": 69, "symmetry": "A", "area_percent_of_strongest": 4, "kinetic_energy_and_motion": "Ba 93%"}, {"frequency_cm-1": 72, "symmetry": "B2", "area_percent_of_strongest": 2, "kinetic_energy_and_motion": "Ba 69%, O 18%"}, {"frequency_cm-1": 73, "symmetry": "B1", "area_percent_of_strongest": 1, "kinetic_energy_and_motion": "Ba 91%"}, {"frequency_cm-1": 75, "symmetry": "B1", "area_percent_of_strongest": 2, "kinetic_energy_and_motion": "Ba 92%"}, {"frequency_cm-1": 76, "symmetry": "A", "area_percent_of_strongest": 22, "kinetic_energy_and_motion": "Ba 94%"}, {"frequency_cm-1": 78, "symmetry": "B3", "area_percent_of_strongest": 2, "kinetic_energy_and_motion": "Ba 80%"}, {"frequency_cm-1": 82, "symmetry": "B3", "area_percent_of_strongest": 1, "kinetic_energy_and_motion": "Ba 91%"}, {"frequency_cm-1": 85, "symmetry": "B2", "area_percent_of_strongest": "<1", "kinetic_energy_and_motion": "Ba 87%"}, {"frequency_cm-1": 90, "symmetry": "A", "area_percent_of_strongest": 7, "kinetic_energy_and_motion": "Ba 75%"}, {"frequency_cm-1": 95, "symmetry": "B2", "area_percent_of_strongest": "<1", "kinetic_energy_and_motion": "Ba 80%, O 18%"}, {"frequency_cm-1": 102, "symmetry": "A", "area_percent_of_strongest": 6, "kinetic_energy_and_motion": "Ba 89%"}, {"frequency_cm-1": 102, "symmetry": "B1", "area_percent_of_strongest": 1, "kinetic_energy_and_motion": "Ba 91%"}, {"frequency_cm-1": 108, "symmetry": "B3", "area_percent_of_strongest": 5, "kinetic_energy_and_motion": "Ba 84%"}, {"frequency_cm-1": 108, "symmetry": "B2", "area_percent_of_strongest": 19, "kinetic_energy_and_motion": "Ba 85%"}, {"frequency_cm-1": 114, "symmetry": "A", "area_percent_of_strongest": 7, "kinetic_energy_and_motion": "Ba 44%, N 28%, C 24%"}, {"frequency_cm-1": 114, "symmetry": "B2", "area_percent_of_strongest": 4, "kinetic_energy_and_motion": "N 30%, Ba 30%, C 26%; shifts CN groups"}, {"frequency_cm-1": 114, "symmetry": "B3", "area_percent_of_strongest": 4, "kinetic_energy_and_motion": "Ba 63%, N 22%"}, {"frequency_cm-1": 115, "symmetry": "B1", "area_percent_of_strongest": 20, "kinetic_energy_and_motion": "C 44%, N 35%, Ba 15%"}, {"frequency_cm-1": 118, "symmetry": "B3", "area_percent_of_strongest": 7, "kinetic_energy_and_motion": "C 36%, Ba 35%, N 22%"}, {"frequency_cm-1": 119, "symmetry": "B1", "area_percent_of_strongest": "<1", "kinetic_energy_and_motion": "Ba 66%, O 18%"}, {"frequency_cm-1": 122, "symmetry": "A", "area_percent_of_strongest": 9, "kinetic_energy_and_motion": "Ba 62%"}, {"frequency_cm-1": 127, "symmetry": "B2", "area_percent_of_strongest": 5, "kinetic_energy_and_motion": "Ba 49%, O 36%"}, {"frequency_cm-1": 128, "symmetry": "B1", "area_percent_of_strongest": 3, "kinetic_energy_and_motion": "O 49%, Ba 36%"}, {"frequency_cm-1": 129, "symmetry": "B3", "area_percent_of_strongest": 3, "kinetic_energy_and_motion": "O 43%, Ba 39%"}, {"frequency_cm-1": 132, "symmetry": "B1", "area_percent_of_strongest": 3, "kinetic_energy_and_motion": "Ba 51%, N 32%"}, {"frequency_cm-1": 136, "symmetry": "B1", "area_percent_of_strongest": 13, "kinetic_energy_and_motion": "N 44%, O 39%"}, {"frequency_cm-1": 137, "symmetry": "B2", "area_percent_of_strongest": 5, "kinetic_energy_and_motion": "Ba 70%, O 24%"}, {"frequency_cm-1": 137, "symmetry": "B3", "area_percent_of_strongest": 10, "kinetic_energy_and_motion": "N 42%, Ba 33%, O 19%"}, {"frequency_cm-1": 139, "symmetry": "A", "area_percent_of_strongest": 7, "kinetic_energy_and_motion": "Ba 96%"}, {"frequency_cm-1": 151, "symmetry": "B1", "area_percent_of_strongest": 13, "kinetic_energy_and_motion": "O 62%, Ba 21%"}, {"frequency_cm-1": 151, "symmetry": "B3", "area_percent_of_strongest": 19, "kinetic_energy_and_motion": "O 48%, Ba 31%"}, {"frequency_cm-1": 155, "symmetry": "B2", "area_percent_of_strongest": 23, "kinetic_energy_and_motion": "O 90%; turns BO₃ groups"}, {"frequency_cm-1": 162, "symmetry": "A", "area_percent_of_strongest": 13, "kinetic_energy_and_motion": "O 80%; shifts BO₃ groups"}, {"frequency_cm-1": 162, "symmetry": "B3", "area_percent_of_strongest": 29, "kinetic_energy_and_motion": "N 40%, C 28%, Ba 19%"}, {"frequency_cm-1": 166, "symmetry": "B1", "area_percent_of_strongest": 28, "kinetic_energy_and_motion": "O 29%, Ba 28%, N 28%"}, {"frequency_cm-1": 172, "symmetry": "A", "area_percent_of_strongest": 9, "kinetic_energy_and_motion": "O 89%; turns BO₃ groups"}, {"frequency_cm-1": 176, "symmetry": "B3", "area_percent_of_strongest": 4, "kinetic_energy_and_motion": "O 71%, Ba 16%"}, {"frequency_cm-1": 178, "symmetry": "B1", "area_percent_of_strongest": 3, "kinetic_energy_and_motion": "O 48%, C 24%"}, {"frequency_cm-1": 182, "symmetry": "B2", "area_percent_of_strongest": 1, "kinetic_energy_and_motion": "O 71%, Ba 17%; shifts BO₃ groups"}, {"frequency_cm-1": 186, "symmetry": "B1", "area_percent_of_strongest": 4, "kinetic_energy_and_motion": "O 86%; turns BO₃ groups"}, {"frequency_cm-1": 186, "symmetry": "B3", "area_percent_of_strongest": 1, "kinetic_energy_and_motion": "O 65%, Ba 18%; shifts BO₃ groups"}, {"frequency_cm-1": 187, "symmetry": "B1", "area_percent_of_strongest": "<1", "kinetic_energy_and_motion": "O 69%, Ba 18%"}, {"frequency_cm-1": 191, "symmetry": "B2", "area_percent_of_strongest": 25, "kinetic_energy_and_motion": "O 84%; shifts BO₃ groups"}, {"frequency_cm-1": 192, "symmetry": "A", "area_percent_of_strongest": 12, "kinetic_energy_and_motion": "O 80%; shifts BO₃ groups"}, {"frequency_cm-1": 197, "symmetry": "B3", "area_percent_of_strongest": "<1", "kinetic_energy_and_motion": "O 72%"}, {"frequency_cm-1": 199, "symmetry": "B2", "area_percent_of_strongest": 4, "kinetic_energy_and_motion": "O 83%; turns BO₃ groups"}, {"frequency_cm-1": 202, "symmetry": "B1", "area_percent_of_strongest": "<1", "kinetic_energy_and_motion": "O 84%; turns BO₃ groups"}, {"frequency_cm-1": 208, "symmetry": "A", "area_percent_of_strongest": 14, "kinetic_energy_and_motion": "O 91%"}, {"frequency_cm-1": 209, "symmetry": "B1", "area_percent_of_strongest": 2, "kinetic_energy_and_motion": "O 86%"}, {"frequency_cm-1": 210, "symmetry": "B2", "area_percent_of_strongest": 3, "kinetic_energy_and_motion": "O 90%; turns BO₃ groups"}, {"frequency_cm-1": 212, "symmetry": "A", "area_percent_of_strongest": 2, "kinetic_energy_and_motion": "O 82%; shifts BO₃ groups"}, {"frequency_cm-1": 218, "symmetry": "B3", "area_percent_of_strongest": 2, "kinetic_energy_and_motion": "O 83%; turns BO₃ groups"}, {"frequency_cm-1": 219, "symmetry": "B2", "area_percent_of_strongest": "<1", "kinetic_energy_and_motion": "O 86%"}, {"frequency_cm-1": 224, "symmetry": "B1", "area_percent_of_strongest": 2, "kinetic_energy_and_motion": "O 89%; turns BO₃ groups"}, {"frequency_cm-1": 224, "symmetry": "B3", "area_percent_of_strongest": 2, "kinetic_energy_and_motion": "O 74%"}, {"frequency_cm-1": 233, "symmetry": "A", "area_percent_of_strongest": 5, "kinetic_energy_and_motion": "O 79%; shifts BO₃ groups"}, {"frequency_cm-1": 240, "symmetry": "B2", "area_percent_of_strongest": 1, "kinetic_energy_and_motion": "O 79%, B 19%; shifts BO₃ groups"}, {"frequency_cm-1": 243, "symmetry": "B3", "area_percent_of_strongest": 1, "kinetic_energy_and_motion": "O 83%"}, {"frequency_cm-1": 250, "symmetry": "B1", "area_percent_of_strongest": 1, "kinetic_energy_and_motion": "O 84%"}, {"frequency_cm-1": 253, "symmetry": "A", "area_percent_of_strongest": 48, "kinetic_energy_and_motion": "O 88%; turns BO₃ groups"}, {"frequency_cm-1": 263, "symmetry": "B2", "area_percent_of_strongest": 3, "kinetic_energy_and_motion": "O 84%; shifts BO₃ groups"}, {"frequency_cm-1": 265, "symmetry": "B1", "area_percent_of_strongest": "<1", "kinetic_energy_and_motion": "O 76%"}, {"frequency_cm-1": 281, "symmetry": "A", "area_percent_of_strongest": 2, "kinetic_energy_and_motion": "O 97%; turns BO₃ groups"}, {"frequency_cm-1": 289, "symmetry": "B3", "area_percent_of_strongest": 1, "kinetic_energy_and_motion": "O 57%, C 27%"}, {"frequency_cm-1": 296, "symmetry": "B2", "area_percent_of_strongest": 1, "kinetic_energy_and_motion": "O 84%"}, {"frequency_cm-1": 320, "symmetry": "B1", "area_percent_of_strongest": 2, "kinetic_energy_and_motion": "C 85%"}, {"frequency_cm-1": 326, "symmetry": "B3", "area_percent_of_strongest": 11, "kinetic_energy_and_motion": "C 65%, O 28%"}, {"frequency_cm-1": 563, "symmetry": "B1", "area_percent_of_strongest": "<1", "kinetic_energy_and_motion": "O 91%; bends BO₃ groups"}, {"frequency_cm-1": 567, "symmetry": "A", "area_percent_of_strongest": 3, "kinetic_energy_and_motion": "O 92%; bends BO₃ groups"}, {"frequency_cm-1": 572, "symmetry": "B1", "area_percent_of_strongest": 2, "kinetic_energy_and_motion": "O 91%; bends BO₃ groups"}, {"frequency_cm-1": 573, "symmetry": "B3", "area_percent_of_strongest": "<1", "kinetic_energy_and_motion": "O 90%; bends BO₃ groups"}, {"frequency_cm-1": 574, "symmetry": "B2", "area_percent_of_strongest": "<1", "kinetic_energy_and_motion": "O 91%; bends BO₃ groups"}, {"frequency_cm-1": 578, "symmetry": "B2", "area_percent_of_strongest": "<1", "kinetic_energy_and_motion": "O 93%; bends BO₃ groups"}, {"frequency_cm-1": 582, "symmetry": "B3", "area_percent_of_strongest": "<1", "kinetic_energy_and_motion": "O 92%; bends BO₃ groups"}, {"frequency_cm-1": 584, "symmetry": "B1", "area_percent_of_strongest": 3, "kinetic_energy_and_motion": "O 93%; bends BO₃ groups"}, {"frequency_cm-1": 584, "symmetry": "B2", "area_percent_of_strongest": 1, "kinetic_energy_and_motion": "O 94%; bends BO₃ groups"}, {"frequency_cm-1": 586, "symmetry": "B3", "area_percent_of_strongest": "<1", "kinetic_energy_and_motion": "O 93%; bends BO₃ groups"}, {"frequency_cm-1": 588, "symmetry": "A", "area_percent_of_strongest": 2, "kinetic_energy_and_motion": "O 92%; bends BO₃ groups"}, {"frequency_cm-1": 594, "symmetry": "A", "area_percent_of_strongest": "<1", "kinetic_energy_and_motion": "O 91%; bends BO₃ groups"}, {"frequency_cm-1": 747, "symmetry": "B1", "area_percent_of_strongest": 1, "kinetic_energy_and_motion": "B 80%, O 20%; bends BO₃ groups"}, {"frequency_cm-1": 748, "symmetry": "A", "area_percent_of_strongest": "<1", "kinetic_energy_and_motion": "B 80%, O 20%; bends BO₃ groups"}, {"frequency_cm-1": 753, "symmetry": "B3", "area_percent_of_strongest": "<1", "kinetic_energy_and_motion": "B 79%, O 21%; bends BO₃ groups"}, {"frequency_cm-1": 756, "symmetry": "B2", "area_percent_of_strongest": "<1", "kinetic_energy_and_motion": "B 78%, O 21%; bends BO₃ groups"}, {"frequency_cm-1": 773, "symmetry": "B1", "area_percent_of_strongest": "<1", "kinetic_energy_and_motion": "B 83%, O 17%; bends BO₃ groups"}, {"frequency_cm-1": 774, "symmetry": "B2", "area_percent_of_strongest": "<1", "kinetic_energy_and_motion": "B 82%, O 18%; bends BO₃ groups"}, {"frequency_cm-1": 896, "symmetry": "B3", "area_percent_of_strongest": "<1", "kinetic_energy_and_motion": "O 100%; stretches B–O symmetrically"}, {"frequency_cm-1": 899, "symmetry": "A", "area_percent_of_strongest": 18, "kinetic_energy_and_motion": "O 100%; stretches B–O symmetrically"}, {"frequency_cm-1": 903, "symmetry": "B3", "area_percent_of_strongest": "<1", "kinetic_energy_and_motion": "O 99%; stretches B–O symmetrically"}, {"frequency_cm-1": 905, "symmetry": "B1", "area_percent_of_strongest": "<1", "kinetic_energy_and_motion": "O 100%; stretches B–O symmetrically"}, {"frequency_cm-1": 906, "symmetry": "B2", "area_percent_of_strongest": "<1", "kinetic_energy_and_motion": "O 100%; stretches B–O symmetrically"}, {"frequency_cm-1": 907, "symmetry": "A", "area_percent_of_strongest": 9, "kinetic_energy_and_motion": "O 99%; stretches B–O symmetrically"}, {"frequency_cm-1": 1183, "symmetry": "A", "area_percent_of_strongest": 4, "kinetic_energy_and_motion": "B 75%, O 25%; stretches B–O antisymmetrically"}, {"frequency_cm-1": 1186, "symmetry": "B3", "area_percent_of_strongest": "<1", "kinetic_energy_and_motion": "B 75%, O 25%; stretches B–O antisymmetrically"}, {"frequency_cm-1": 1191, "symmetry": "B1", "area_percent_of_strongest": "<1", "kinetic_energy_and_motion": "B 74%, O 26%; stretches B–O antisymmetrically"}, {"frequency_cm-1": 1203, "symmetry": "A", "area_percent_of_strongest": 4, "kinetic_energy_and_motion": "B 75%, O 25%; stretches B–O antisymmetrically"}, {"frequency_cm-1": 1218, "symmetry": "B3", "area_percent_of_strongest": "<1", "kinetic_energy_and_motion": "B 75%, O 25%; stretches B–O antisymmetrically"}, {"frequency_cm-1": 1221, "symmetry": "B1", "area_percent_of_strongest": "<1", "kinetic_energy_and_motion": "B 75%, O 25%; stretches B–O antisymmetrically"}, {"frequency_cm-1": 1222, "symmetry": "B2", "area_percent_of_strongest": "<1", "kinetic_energy_and_motion": "B 75%, O 25%; stretches B–O antisymmetrically"}, {"frequency_cm-1": 1236, "symmetry": "B1", "area_percent_of_strongest": "<1", "kinetic_energy_and_motion": "B 76%, O 24%; stretches B–O antisymmetrically"}, {"frequency_cm-1": 1239, "symmetry": "B2", "area_percent_of_strongest": "<1", "kinetic_energy_and_motion": "B 73%, O 27%; stretches B–O antisymmetrically"}, {"frequency_cm-1": 1252, "symmetry": "B3", "area_percent_of_strongest": "<1", "kinetic_energy_and_motion": "B 75%, O 25%; stretches B–O antisymmetrically"}, {"frequency_cm-1": 1257, "symmetry": "A", "area_percent_of_strongest": 6, "kinetic_energy_and_motion": "B 75%, O 25%; stretches B–O antisymmetrically"}, {"frequency_cm-1": 1273, "symmetry": "B2", "area_percent_of_strongest": "<1", "kinetic_energy_and_motion": "B 74%, O 26%; stretches B–O antisymmetrically"}, {"frequency_cm-1": 2120, "symmetry": "B2", "area_percent_of_strongest": "<1", "kinetic_energy_and_motion": "C 54%, N 46%; stretches C–N"}, {"frequency_cm-1": 2120, "symmetry": "A", "area_percent_of_strongest": 100, "kinetic_energy_and_motion": "C 54%, N 46%; stretches C–N"}], "optical_modes_by_where_symmetry_allows_them": {"Raman": "25A", "Raman and infrared": "31B1 + 27B2 + 28B3"}, "mean_electronic_permittivity": 3.08}, "structure": {"cell": {"a": 10.475, "b": 14.746, "c": 8.013}, "sites": [["Ba", "4a", 0.2412, 0, 0], ["Ba", "4b", 0, 0.3609, 0.25], ["Ba", "4b", 0, 0.6449, 0.25], ["Ba", "8c", 0.1361, 0.1282, 0.434], ["B", "4a", 0.6268, 0, 0], ["B", "8c", 0.1948, 0.2102, 0.0306], ["C", "4b", 0, 0.8835, 0.25], ["O", "4a", 0.494, 0, 0], ["O", "8c", 0.1209, 0.1484, 0.117], ["O", "8c", 0.1448, 0.2941, 0.9912], ["O", "8c", 0.1799, 0.3119, 0.488], ["O", "8c", 0.1909, 0.4984, 0.1511], ["N", "4b", 0, 0.9629, 0.25]], "relaxed_in": "r²SCAN", "starting_structure": "a calculated one from the Materials Project"}, "ground_state": {"method": "r²SCAN", "program": "dft", "energy_above_hull_meV_per_atom": 20, "magnetic_order": "none"}, "notes_on_the_results": {"notes": ["In the vibration at 2120 cm⁻¹, with the largest move of an atom taken as 0.1 Å, the first-order changes of length include +0.19 Å for C–N (1.17 Å long) and −0.07 to +0.04 Å for Ba–N (3.19 to 3.27 Å long, and changing most at 3.19).", "For the three strongest lines, the sites with at least 15% of the kinetic energy are: C (54%) and N (46%) in the A line at 2120 cm⁻¹; O2 (73%) in the A line at 253 cm⁻¹; N (40%) and C (28%) in the B3 line at 162 cm⁻¹. An element's sites are numbered in the structure's order.", "A separate calculation of its harmonic spectrum, by frozen waves, found no imaginary mode at its own wavevectors."]}, "run_times": {"this_property": ["r²SCAN DFPT Γ-point phonons, permittivity and Born charges with their ground state (38 atoms, 3×3×3 k-mesh, further k-points of its own for the field's response): 4.8 min on 16 vCPUs (AMD EPYC).", "r²SCAN DFPT Raman tensors and χ⁽²⁾ with their ground state (38 atoms, 2×2×2 k-mesh, 3×3×3 k-mesh for the density and further k-points of its own for the field's response): 3.3 min on 16 vCPUs (AMD EPYC).", "Together these used 2.2 vCPU-hours."]}}